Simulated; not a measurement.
{"title": "A matched pair for the selective deposition of HfO₂: HfCp(NMe₂)₃, with no inhibitor, on Cu(111) and on fluorinated Si₃N₄", "precursor": "HfCp(NMe₂)₃ [(cyclopentadienyl)tris(dimethylamido)hafnium]", "series": ["Selective deposition: each precursor, with no inhibitor, on two surfaces. The first is bare Cu(111), and the second is amorphous Si₃N₄ with 4.3 F and 4.3 NH per nm²", "Selective deposition: HfCp(NMe₂)₃ [(cyclopentadienyl)tris(dimethylamido)hafnium], with no inhibitor, on two surfaces. The first is bare Cu(111), and the second is each member in turn"], "method": "Plane-wave PAW DFT, on periodic slabs. Learned potentials quenched any glass and proposed the poses and paths, and r²SCAN+rVV10 refined the lowest, so it gives the structures, bond lengths and charges. The other functionals' energies are single points on those structures, with hybrids only where the slab has a gap. A lower pose or path may exist, and only a few sorts of first reaction were searched.", "known_errors": "Such calculations failed our test of whether they predict a measured selectivity. A kinetic rule, which we fixed beforehand, turned their energies into a call of growth on one surface, on the other, or with no selectivity. It was right for 22 of 50 published cases (44%), where always saying “no selectivity” is right for 25. Of the 25 selective cases it got 6 and had 3 backwards, and it called 9 of the other 25 selective. Where all the functionals agreed it was right for 19 of 38. On 24 further cases it got 11, as does that same guess. This tests the slabs, the energies and that rule together, and says nothing of any one energy's accuracy. The simpler comparisons of rates that are given here weren't tested themselves, and neither they nor the methods' agreement should be read as a forecast of whether or where a film grows. Each surface is one small, ideal patch, which is taken to stay as it is. A rate is that of the most reactive site that was found, however scarce, so a face with few such sites can seem as reactive as one with many. Steps, grain boundaries, dirt, later reactions, the precursor's decomposition in the gas and the growth of nuclei are left out, so a ratio of first steps' rates isn't a film's selectivity. This method's transition states missed our check against measurements: r²SCAN+rVV10 put 18 of 19, mostly of small molecules on silicon and metals, lower against the gas than experiments do, and was off by 0.38 eV on average (76% of their mean size, or 3.7 decades in a rate at 250 °C), and rev-vdW-DF2 by 0.30 eV (59%). A second check judged r²SCAN+rVV10's mean errors by pass marks that we fixed beforehand. Its measurements are mostly of small molecules, and its desorptions mostly of weakly bound ones, near 200 K. The 55 free-energy barriers to desorption from metals were 22% off, mostly too high, which passes, but is no better than guessing one value for all (rev-vdW-DF2 was 30% off, mostly too low, and misses). Without Au and Ag r²SCAN+rVV10's error is 32%, which would miss. The 31 on bare oxides and graphite were 18% off, which passes (rev-vdW-DF2 was 29% off, and misses). The 20 prefactors of desorption were 1.5 decades off, mostly too high, which only just passes, but is no better than guessing one value for all. The 16 free-energy barriers to a first reaction on metals were 26% off, mostly too low, which misses (rev-vdW-DF2 was 26% off, mostly too low, and misses). The 14 free-energy barriers to a layer's decomposition on metals were 51% off, mostly too high, which misses, and is no better than guessing one value for all (rev-vdW-DF2 was 50% off, and misses). The worst was four times too high, in a perfect layer that left its fragments no free site, and 3 more layers gave no value. The 10 chances that a precursor reacts at a collision were 4.2 decades off, too high in 8, which misses, and is no better than guessing one value for all (rev-vdW-DF2 was 4.0 decades off, too high in 8, and misses). About half of those references are our estimates from the dose that saturates a face, whereas the calculation is for its best site. The 12 chances that H₂ or CH₄ reacts at a collision with a metal were 1.6 decades off, too high in 12, which passes (rev-vdW-DF2 was 1.0 decades off, too high in 10, and passes). The 43 full layers' densities were 27% off, which misses. On metals the outcome was right for 42 of 43 molecules that react on heating, and 18 of 27 that leave whole, which misses. Another 5 of its slowest cases hadn't ended. No rate was checked for a precursor of Mo, Ru or Hf, on a native oxide, or for any precursor on a layer. The fluorinated Si₃N₄ slab isn't in its lowest form. The values here count from the slab as it was prepared, unless they say otherwise.", "definitions": "Energies are electronic ones, in eV, with no zero-point term. A binding energy, a top and a reaction energy count from the surface and the molecule apart, and are negative where they lie lower. A reaction's top is its highest saddle, or what stands in for one, and its products may lie higher still. Its barrier is that top above the whole molecule's bound state, as it's given. No barrier was searched between that state and the gas or a path's start, so the desorption barrier is taken as the binding's size. A reaction's values are those of the site where its path was followed, and its product may lie lower at another. A table of the fastest reaction's rates takes each method's own fastest at each temperature. A star marks what is bound to the surface, and ·H a molecule or ligand that has taken up a hydrogen.", "rates": {"about": "Rates are by transition-state theory, from each named method's energies on r²SCAN+rVV10's structures, with a value for each temperature. The spread is the range of the methods' logarithms. rev-vdW-DF2 and optB88-vdW are close kin, so their agreement shows little. Gases are ideal, with their translation, rigid rotation, symmetry number and spin. Calculated vibrations are r²SCAN+rVV10's harmonic ones, of the whole molecule and of the surface's light atoms that it engages. A small imaginary one counts as real, and any under 50 cm⁻¹ is raised to that. Estimated vibrations come from a rule of ours, which turns a gas's rigid motions into soft vibrations and is fitted to calculated ones, so their prefactors are only typical ones. On 919 calculated states, most of them outside that fit, it misses the free energy's thermal part by 12% on average (about 13-fold in a rate at 280 °C), and by far more with bulky ligands, so it's shifted to match a like calculated state where there is one. Every site is taken to cover 0.2 nm², to match the calculated one, to ignore its neighbours and to trap each molecule that strikes it while it's empty. Desorption follows from that by detailed balance. “At once” marks a constant over kT/h, about 10¹³ s⁻¹, where this theory fails and no spread is given. A reaction's rate is how fast an unreacted site is converted for good, if that were its only reaction. A product can fall back until its by-product leaves, or until a further step uses it up, which is assumed to take a second. Only the time that a site spends unreacted is counted, so a rate can exceed that step's. An H atom that splits off an arriving molecule on a metal is assumed not to return. The rate includes the wait for a molecule, so it can't exceed the collisions, and methods that all reach that limit may still differ on the barrier. Tunnelling, other conformers and a weakly bound molecule's free gliding are left out, so the spread isn't the whole error. These are single steps on an ideal face, and not rates of growth.", "celsius": [150, 250, 350], "pressures_Pa": {"precursor": 10}}, "surfaces": {"Cu(111)": {"is": "bare Cu(111)", "work_function_eV": {"r²SCAN+rVV10": 4.93}}, "fluorinated Si₃N₄": {"is": "amorphous Si₃N₄ with 4.3 F and 4.3 NH per nm²", "note": "This is one patch of 1.2 nm² of one glass, whose sites differ from each other and from other patches'. Its top has tetrahedra that share an edge, which may be unusually reactive.", "slab's_band_edges_from_the_vacuum_eV": {"r²SCAN+rVV10": {"highest_filled": -6.24, "lowest_empty": -2.17}, "HSE06-D3(BJ)": {"highest_filled": -6.92, "lowest_empty": -1.94}}}}, "precursor_on_the_clean_surfaces": {"Cu(111)": {"cell": "0.88 nm², 64 atoms before the gas, 4×4 k-points and 510 eV", "doubts": ["Some of these results are doubtful; see the notes after them."], "whole_molecule": {"held_by": "3 bonds between its N and the face's Cu and 3 bonds between its Hf and the face's Cu", "shortest_distances_Å": {"its N to the face's Cu": 2.24, "its Hf to the face's Cu": 3.09}, "its_most_stretched_bond": "Hf–N, by 4%", "bader_charge_of_the_bound_molecule_e": 0.0, "binding_energy_eV": {"r²SCAN+rVV10": -1.37, "rev-vdW-DF2": -0.8, "optB88-vdW": -1.01, "spread": "0.57 eV (42%)"}, "vibrations": "calculated", "desorption": {"log10_prefactor_per_second_at_250_C": 21.4, "log10_rate_constant_per_second": {"r²SCAN+rVV10": [5.9, 8.9, 10.8], "rev-vdW-DF2": [12.6, "at once", "at once"], "optB88-vdW": [10.1, 12.3, "at once"], "spread": [6.7, null, null]}}}, "fastest_reaction_by_r²SCAN+rVV10_at_250_C": {"equation": "HfCp(NMe₂)₃ → C₁₁H₂₂HfN₃* + H*, by C–H scission", "doubts": ["Some of these results are doubtful; see the notes after them."], "sort": "scission of one of its C–H bonds", "lengths_at_its_top_Å": {"C–H, parting": 1.83}, "bader_charge_of_the_gas's_atoms_at_its_end_e": 0.03, "barrier_eV": {"r²SCAN+rVV10": 0.72, "rev-vdW-DF2": 0.46, "optB88-vdW": 0.47, "spread": "0.26 eV (36%)"}, "top_eV": {"r²SCAN+rVV10": -0.64, "rev-vdW-DF2": -0.34, "optB88-vdW": -0.53, "spread": "0.30 eV (47%)"}, "reaction_energy_eV": {"r²SCAN+rVV10": -0.87, "rev-vdW-DF2": -0.5, "optB88-vdW": -0.7, "spread": "0.37 eV (43%)"}, "vibrations": "calculated", "log10_prefactor_per_second_at_250_C": 15.0, "notes_on_the_results": {"doubts": ["By r²SCAN+rVV10 at 250 °C its H could return within a second, so its rate holds only if that H is carried off."]}}, "other_reactions": [{"equation": "HfCp(NMe₂)₃ → Hf(C₅H₅)(NMe₂)₂* + NMe₂*", "doubts": ["Some of these results are doubtful; see the notes after them."], "r²SCAN+rVV10": {"top_eV": -0.77, "reaction_energy_eV": -1.3}, "notes_on_the_results": {"doubts": ["At 250 °C its product mostly falls back.", "On its path the molecule comes near its periodic image, so the values include that contact."]}}, {"equation": "HfCp(NMe₂)₃ → Hf(NMe₂)₃* + C₅H₅*", "doubts": ["Some of these results are doubtful; see the notes after them."], "r²SCAN+rVV10": {"top_eV": -0.23, "reaction_energy_eV": -1.75}, "notes_on_the_results": {"doubts": ["Another proposed path, which might be lower, came to nothing in DFT.", "On its path the molecule comes near its periodic image, so the values include that contact.", "Its reaction energy is that of a lower form of the product, to which no way was calculated."]}}], "notes_on_the_results": {"doubts": ["The bound molecule comes within 2.3 Å of its periodic image, so its energy includes that contact."]}}, "fluorinated Si₃N₄": {"cell": "1.16 nm², 95 atoms before the gas, 1×1 k-points and 570 eV", "doubts": ["Some of these results are doubtful; see the notes after them."], "whole_molecule": {"held_by": "1 bond between its N and the face's Si and 1 bond between its Hf and the face's N", "shortest_distances_Å": {"its N to the face's Si": 1.93, "its Hf to the face's N": 2.32}, "its_most_stretched_bond": "Hf–N, by 20%", "bader_charge_of_the_bound_molecule_e": 0.01, "binding_energy_eV": {"r²SCAN+rVV10": -1.12, "rev-vdW-DF2": -0.91, "optB88-vdW": -1.23, "HSE06-D3(BJ)": -1.22, "ωB97M-V": -1.33, "spread": "0.42 eV (38%)"}, "vibrations": "calculated", "desorption": {"log10_rate_constant_per_second": {"r²SCAN+rVV10": ["at once", "at once"], "rev-vdW-DF2": ["at once", "at once", "at once"], "optB88-vdW": [9.7, 12.1, "at once"], "HSE06-D3(BJ)": [9.7, 12.2, "at once"], "ωB97M-V": [8.4, 11.1, 12.9]}}}, "fastest_reaction_by_r²SCAN+rVV10_at_250_C": {"equation": "N–H* + HfCp(NMe₂)₃ → N–Hf(C₅H₅)(NMe₂)₂* + HNMe₂", "doubts": ["Some of these results are doubtful; see the notes after them."], "sort": "exchange of its NMe₂ with the face's N–H", "lengths_at_its_top_Å": {"N–H, parting": 1.21, "H–N, forming": 1.45, "Hf–N, forming": 2.25}, "barrier_eV": {"r²SCAN+rVV10": 0.67, "rev-vdW-DF2": 0.64, "optB88-vdW": 0.68, "HSE06-D3(BJ)": 0.64, "ωB97M-V": 0.76, "spread": "0.12 eV (18%)"}, "top_eV": {"r²SCAN+rVV10": -0.45, "rev-vdW-DF2": -0.27, "optB88-vdW": -0.55, "HSE06-D3(BJ)": -0.58, "ωB97M-V": -0.57, "spread": "0.31 eV (69%)"}, "reaction_energy_with_the_by_product_in_the_gas_eV": {"r²SCAN+rVV10": -0.62, "rev-vdW-DF2": -0.52, "optB88-vdW": -0.72, "HSE06-D3(BJ)": -0.87, "ωB97M-V": -0.78, "spread": "0.35 eV (56%)"}, "the_same_with_the_product_settled_to_a_lower_form_which_the_rates_do_not_use_eV": {"r²SCAN+rVV10": -0.9, "rev-vdW-DF2": -0.79, "optB88-vdW": -1.03, "HSE06-D3(BJ)": -1.15, "ωB97M-V": -1.05, "spread": "0.36 eV (40%)"}, "desorption_barrier_of_the_by_product_eV": {"r²SCAN+rVV10": 0.91, "rev-vdW-DF2": 0.79, "optB88-vdW": 0.91, "HSE06-D3(BJ)": 0.82, "ωB97M-V": 1.04, "spread": "0.25 eV (27%)"}, "vibrations": "calculated", "log10_prefactor_per_second_at_250_C": 12.5, "notes_on_the_results": {"doubts": ["On its path the molecule comes near its periodic image, so the values include that contact."]}}, "other_reactions": [{"equation": "HfCp(NMe₂)₃ → Hf(C₅H₅)(NMe₂)₂* + NMe₂*, opening one of the face's Si–N bonds", "doubts": ["Some of these results are doubtful; see the notes after them."], "r²SCAN+rVV10": {"top_eV": -0.77, "reaction_energy_eV": -1.1}, "notes_on_the_results": {"doubts": ["At 250 °C its product mostly falls back.", "One of its bonds parts where no saddle was located, so its saddle is that of another stage.", "On its path the molecule comes near its periodic image, so the values include that contact."]}}, {"equation": "F* + HfCp(NMe₂)₃ → NMe₂* + Hf(C₅H₅)F(NMe₂)₂", "doubts": ["Some of these results are doubtful; see the notes after them."], "r²SCAN+rVV10": {"reaction_energy_with_the_by_product_in_the_gas_eV": -0.63}, "notes_on_the_results": {"doubts": ["No path was found.", "Another proposed path, which might be lower, came to nothing in DFT."]}}], "notes_on_the_results": {"doubts": ["The bound molecule has a bond far longer than in the gas (Hf–N, by 20%), so it's only loosely called whole."]}}}, "comparison": {"about": "These are calculated steps on ideal slabs, and no forecast of whether or where a film grows, even where the methods agree. A rule that we built on such steps called 22 of 50 published cases of selective deposition rightly (44%), where always saying “no selectivity” gets 25. What follows comes from the same states as the rates above. The precursor's uptake is how often an empty site gains it for at least a second. Where the bound molecule stays that long, every collision is assumed to count, less any that a calculated saddle before that state turns back. Otherwise it's the collisions times the chance of its likeliest reaction that leaves its central atom there. It has a range where a product can fall back or carry that atom off, or where the whole molecule, if it ignored its neighbours, would fill most sites but leaves within a second, as the further step that uses that state up takes a second or no time. Where r²SCAN+rVV10 has a by-product leave within that second, its calculated exit is the further step, and gives no range.", "log10_of_the_precursor's_uptake_on_Cu(111)_over_that_on_fluorinated Si₃N₄": {"r²SCAN+rVV10": ["2.3 to 5.5", "3.6 to 6.2", "4.0 to 6.1"], "rev-vdW-DF2": ["2.3 to 6.1", "2.5 to 5.5", "2.7 to 5.2"], "optB88-vdW": ["0.1 to 4.3", "0.8 to 4.7", "1.3 to 4.5"], "spread": [2.2, 2.8, 2.7]}, "at_250_C": "By r²SCAN+rVV10, on Cu(111) the precursor is taken up by reacting (HfCp(NMe₂)₃ → C₁₁H₂₂HfN₃* + H*, by C–H scission), at about 10^4 s⁻¹. On Cu(111) that holds only if the H that it loses doesn't return, which is unlikely unless it reacts further, as the step is uphill in free energy even with that H gone as H₂. On fluorinated Si₃N₄ the precursor is taken up by reacting (N–H* + HfCp(NMe₂)₃ → N–Hf(C₅H₅)(NMe₂)₂* + HNMe₂), at about 10^-2 s⁻¹, or at about 10^0 s⁻¹ if the product of another path (HfCp(NMe₂)₃ → Hf(C₅H₅)(NMe₂)₂* + NMe₂*, opening one of the face's Si–N bonds), which can fall back, is used up at once. On fluorinated Si₃N₄ part of that reaction's way has no calculated top, so the rate may be too high. On fluorinated Si₃N₄ a reaction whose path wasn't found could be faster. Its calculated uptake is at least tenfold faster on Cu(111) by r²SCAN+rVV10 and rev-vdW-DF2, but left undecided between the two by optB88-vdW."}, "run_times": {"about": "Measured hours of all the calculations that this pair draws on, most of which other records share. A card is a GPU.", "programs": ["dft", "dft", "PET-MAD-S 1.6.0", "dft-python", "simple-dftd3 1.7"], "r²SCAN+rVV10": {"core_hours": 1013.99}, "rev-vdW-DF2": {"core_hours": 48.8}, "optB88-vdW": {"core_hours": 44.33}, "HSE06-D3(BJ)": {"core_hours": 13.36, "card_hours": 0.01}, "ωB97M-V": {"core_hours": 88.2}, "searches, and other runs": {"core_hours": 315.04, "card_hours": 0.17}}}